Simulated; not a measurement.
{"formula": "Ba3Cr2SbO9", "space_group": "Ama2", "property": "magnetic ordering temperature, exchange couplings and magnons", "method": {"name": "r²SCAN+U (U = 1 eV on Cr) fit to collinear orders' energies, with a classical Monte Carlo", "program": "The DFT code and UppASD 6.0.2", "known_error": "On oxides and fluorides with a U it was mostly too low, and came within a quarter of the measured ordering temperature for 7 of 9 in our first test but only 1 of 11 in a second, where it gave 0.1 to 2 times the measured one, and it was far too high for a ferromagnetic iodide."}, "notes": ["The couplings are from the energies of collinear orders, with the relaxed crystal held. 17 runs were made, in cells of up to 60 atoms. The k-meshes have 24 to 50 points.", "The Curie–Weiss temperature is much rougher than an ordering temperature, and can have the wrong sign where couplings compete.", "A coupling's neighbours are the number of such pairs that an atom of its first site has, on average.", "With the same couplings, quantum spins S would have mean-field and Curie–Weiss temperatures (S + 1)/S times as large as these classical ones.", "With a U the couplings and magnons may still be too strong. Classical spins order too low, which can hide that in the temperature.", "The values leave out spin–orbit coupling.", "The remaining notes are on the crystal's structure and ground state.", "The crystal's structure is within 0.1 Å of space group P6_3/mmc.", "In our tests on oxides, the gap in r²SCAN with a U missed measured ones by 0.5 eV on average, and was about as often too wide as too narrow.", "r²SCAN+U can choose the wrong magnetic order, or give one to a crystal that really has none.", "With a U, an order of the d orbitals can distort a crystal far more than it really does."], "caution": "Some of these results are doubtful; see the notes after them.", "values": {"curie_temperature_K": null, "mean_field_temperature_K": null, "curie_weiss_temperature_K": 420, "model_keeps_the_order": true, "magnon_bandwidth_meV": null, "mean_spins_with_what_they_induce_μB": {"Cr": 2.5}, "chief_couplings": [{"pair": "Cr–Cr", "distance_Å": 2.56, "neighbours": 1, "J_meV": 99.5}, {"pair": "Cr–Cr", "distance_Å": 5.55, "neighbours": 1, "J_meV": 9.1}]}, "structure": {"cell": {"a": 14.053, "b": 9.942, "c": 5.72}, "sites": [["Ba", "4b", 0.25, 0.0016, 0], ["Ba", "8c", 0.0959, 0.1669, 0.4965], ["Cr", "8c", 0.1588, 0.3344, 0.999], ["Sb", "4a", 0, 0, 0.9971], ["O", "4b", 0.25, 0.2602, 0.2181], ["O", "4b", 0.25, 0.2628, 0.7838], ["O", "4b", 0.25, 0.4808, 0.9973], ["O", "8c", 0.0804, 0.4174, 0.2478], ["O", "8c", 0.081, 0.1635, 0.9962], ["O", "8c", 0.0811, 0.4182, 0.7425]], "relaxed_in": "r²SCAN+U (U = 1 eV on Cr)", "starting_structure": "a guess, made by putting other elements into another crystal's structure, and relaxing or resizing it with learned potentials"}, "ground_state": {"method": "r²SCAN+U", "program": "dft", "energy_above_hull_meV_per_atom": 7, "magnetic_order": "ferromagnetic"}, "notes_on_the_results": {"notes": ["Those differ slightly, which adds to the error of any difference between the runs, and can by itself fail a check.", "They are fitted to E = −Σ J e·e over pairs of unit vectors, so a positive J favours parallel spins. There are 7 couplings, out to 6.3 Å, which take in those of longer bonds. Of the couplings, 5 are too small to tell from none, and taken as none. The fit has no separate term for 2 bonds within that reach, the shortest at 6.28 Å, so their couplings are either missing or taken in by others. The fit misses the energies by 4.8 meV per spin, where those energies span 120 meV per spin. So large a misfit could hide weak couplings that matter, so the results are rough.", "All of one atom's couplings add up to: Cr +109 meV.", "In the model this order is stable against every small turn, so no spiral, canting or other order lies lower.", "In a classical Monte Carlo (UppASD) it is disordered even at a twenty-fifth of the 420 K of mean field, so no ordering temperature or magnons are given. Its couplings of over a twentieth of the strongest join the spins only into chains.", "The remaining notes are on the crystal's structure and ground state.", "The crystal's relaxation began in space group P6_3/mmc with 30 atoms in the primitive cell, and didn't keep that symmetry."]}, "run_times": {"this_property": ["r²SCAN+U single point, 16 runs (spin-polarised): from 25 s (30 atoms, 50 k-points) to 3.8 min (60 atoms, 24 k-points) on 16 vCPUs, summing to 25 min.", "r²SCAN+U single point, with its SCF unconverged (60 atoms, 24 k-points, spin-polarised): 10 min on 16 vCPUs (AMD EPYC).", "r²SCAN+U single point (60 atoms, 24 k-points, spin-polarised): 46 min on 32 vCPUs (Intel Xeon).", "UppASD, classical Heisenberg Monte Carlo temperature scan with the model's ground state and spin waves (4 spins and 4 couplings per cell, supercells of some thousands of spins): 10 s on 16 vCPUs (AMD EPYC).", "Together these used 34 vCPU-hours."]}}